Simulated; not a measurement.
{"formula": "SrAu2In5", "space_group": "Immm", "property": "Bader charges", "method": {"name": "r²SCAN, with Bader's analysis of the density", "program": "our DFT code", "known_error": "In our tests on over 100 crystals, our DFT code's and VASP's mean charges of an element differed by 0.01 e in the median, and by about 0.3 e at most, in perchlorates, where our DFT code's match a calculation with all the electrons."}, "notes": ["Sites are numbered by element in the order of the structure's list, and are given only where an element's atoms differ by 0.05 e or more.", "A Bader charge is not an oxidation state: in a salt it's usually smaller, and in an alloy it also counts how the atoms share the space.", "Our own script averages the atoms' charges, and gives any maximum of the density on a bond between two like atoms of a non-metal or metalloid to those atoms.", "Electrons between the atoms, as in an electride, count as an atom's unless the density has a maximum there.", "The values leave out spin–orbit coupling."], "structure": {"cell": {"a": 4.44, "b": 8.255, "c": 10.828}, "sites": [["Sr", "2a", 0, 0, 0], ["Au", "4j", 0.5, 0, 0.2394], ["In", "2d", 0.5, 0, 0.5], ["In", "8l", 0, 0.1912, 0.3528]], "relaxed_in": "r²SCAN", "starting_structure": "a calculated one from the Open Quantum Materials Database"}, "values": {"mean_charges_e": {"Sr": 1.45, "Au": -1.18, "In": 0.18}, "charges_of_unlike_sites_e": {"In1": 0.07, "In2": 0.21}, "mean_basin_volumes_Å3": {"Sr": 21.3, "Au": 28.3, "In": 24.1}}, "ground_state": {"method": "r²SCAN", "program": "our DFT code", "energy_above_hull_meV_per_atom": 43, "magnetic_order": "none"}, "run_times": {"this_property": ["Our DFT code, r²SCAN single point with Bader charges (8 atoms, 540 k-points): 50 s on 4 vCPUs (Intel Xeon)."]}}